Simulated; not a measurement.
{"formula": "Cs2US4", "space_group": "I4/mmm", "property": "effective masses", "method": {"name": "r²SCAN+rVV10 without spin–orbit coupling or phonons, as the bare bands' conductivity masses, averaged over each edge's carriers at 300 K", "program": "The DFT code and BoltzTraP2 26.3.1", "known_error": "We have no test on f bands, whose masses depend strongly on the functional."}, "notes": ["A carrier's mass is the harmonic mean over directions.", "The distance to the next band is the least at one k-point, among the states within 0.1 eV of the edge.", "Values are capped at 50 mₑ. A heavier mass is only rough, and the interpolation's noise can make it far too light.", "In reality an actinide's 5f bands are much changed by spin–orbit coupling and by correlation, which are left out, so the figures for any edge that is made of them are only a rough guide.", "Coordinates of k are in the reciprocal axes of the conventional cell.", "The remaining notes are on the crystal's structure and ground state.", "The ground state's two gaps alone don't show whether spin–orbit coupling has inverted the bands.", "With spin–orbit coupling a gap in r²SCAN+rVV10 is usually too narrow, unless the bands are inverted, so it needn't be nearer the real one than the gap without."], "caution": "The crystal's structure or ground state is in some doubt; see the notes after the results.", "values": {"electron_mass_mₑ": 2.3, "electron_masses_by_direction_mₑ": {"in the ab plane": 1.6, "along c": "over 50"}, "electron_density_of_states_mass_mₑ": 5.9, "effective_density_of_conduction_states_at_300_K_per_cm3": 3.6e+20, "conduction_bottom_at": "zone-boundary point k = (0.5, 0.5, 0)", "distance_to_the_next_conduction_band_eV": 0.0, "hole_mass_mₑ": 1.5, "hole_masses_by_direction_mₑ": {"in the ab plane": 1.1, "along c": 3.8}, "hole_density_of_states_mass_mₑ": 2.7, "effective_density_of_valence_states_at_300_K_per_cm3": 1.1e+20, "valence_top_at": "zone-boundary point k = (0.5, 0.5, 0)", "distance_to_the_next_valence_band_eV": 0.0}, "structure": {"cell": {"a": 5.192, "c": 17.136}, "sites": [["Cs", "4e", 0, 0, 0.3507], ["U", "2a", 0, 0, 0], ["S", "4c", 0, 0.5, 0], ["S", "4e", 0, 0, 0.1428]], "relaxed_in": "r²SCAN+rVV10", "starting_structure": "a calculated one from the Alexandria database"}, "ground_state": {"method": "r²SCAN+rVV10", "program": "dft", "energy_above_hull_meV_per_atom": 0, "magnetic_order": "none"}, "notes_on_the_results": {"notes": ["Electrons, whose edge lies at the zone-boundary point k = (0.5, 0.5, 0): 1.55 mₑ in the ab plane and over 4100 along c, with a harmonic mean of 2.32. Their density-of-states mass, with all bands and valleys, is 5.90 mₑ. Two bands meet at the edge, to within 5 meV.", "The remaining notes are on the crystal's structure and ground state.", "At its size, the gap in r²SCAN+rVV10 is typically 20 to 40% too narrow, by our tests, and can be under half the real one."]}, "run_times": {"this_property": ["r²SCAN+rVV10 single point with band energies (7 atoms, 100 k-points, bands at 30 k-points): 9 s on 4 vCPUs (Intel Xeon).", "r²SCAN+rVV10 single point with band energies, 5 runs (7 atoms, 100 k-points): from 6 s (bands at 147 k-points) to 27 s (bands at 320 k-points) on 16 vCPUs (Intel Xeon), summing to 66 s.", "BoltzTraP2, band interpolation and Boltzmann transport (7 atoms, 7 bands, 519 irreducible k-points): 13 s on 4 vCPUs (AMD EPYC).", "Together these used 19 vCPU-minutes."]}}